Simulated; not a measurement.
{"formula": "Y3Co2Ni", "space_group": "P4/mmm", "property": "electric field gradients and quadrupole couplings", "method": {"name": "r²SCAN", "program": "dft", "known_error": "In our tests on 74 crystals, none a known magnet or with a U, 83 quadrupole couplings lay typically 10% from the measured ones, but small ones can be far off, and in four salts with nearly degenerate d orbitals Fe's Mössbauer splittings were mostly 1.6 to 3 times too large."}, "notes": ["The gradients are for atoms at rest. Vzz is the tensor's principal value of largest size. A coupling is the size of eQVzz/h, for the isotope's tabulated quadrupole moment Q (Stone, IAEA, INDC(NDS)-0833, 2021). A site's number counts its element's sites in the structure's order.", "The gradients are those of the magnetic state, whose order, uneven filling of the orbitals or slight distortion can give a site a gradient or an asymmetry that the structure's symmetry forbids. Where it makes a site's atoms differ, the largest is given. An NQR line leaves out the hyperfine field of that order, which would split it.", "The remaining notes are on the crystal's structure and ground state.", "r²SCAN puts the magnetic metals Cr, Fe and Co too low in energy beside many of their compounds, so one that has been made can seem unstable, most of all where that element is among its competing phases.", "r²SCAN can give a metal moments that are too large, or that the real one lacks, and can choose the wrong order."], "caution": "Some of these results are doubtful; see the notes after them.", "structure": {"cell": {"a": 3.389, "c": 10.1}, "sites": [["Y", "1a", 0, 0, 0], ["Y", "2g", 0, 0, 0.3331], ["Co", "2h", 0.5, 0.5, 0.1709], ["Ni", "1d", 0.5, 0.5, 0.5]], "relaxed_in": "r²SCAN", "starting_structure": "a calculated one from the Alexandria database"}, "values": {"sites": {"Y1": {"Vzz_1e21_V_per_m2": -0.49, "asymmetry": 0.0}, "Y2": {"Vzz_1e21_V_per_m2": 1.23, "asymmetry": 0.0}, "Co": {"Vzz_1e21_V_per_m2": 0.71, "asymmetry": 0.0, "Vzz_axis": "along c", "isotope": "59Co", "quadrupole_coupling_size_MHz": 7.17, "highest_NQR_line_MHz": 1.54}, "Ni": {"Vzz_1e21_V_per_m2": null}}}, "ground_state": {"method": "r²SCAN", "program": "dft", "energy_above_hull_meV_per_atom": 25, "magnetic_order": "ferromagnetic"}, "notes_on_the_results": {"notes": ["In 10²¹ V/m², Vzz comes out as −0.18 (asymmetry 0.00) at Ni. That isn't given as a value, since it changes much with the k-points.", "At Co, a coarser mesh of k-points changes the gradient by 8%.", "By Löwdin's projections, Co's d orbitals hold 7.85 electrons, and dxy + dx²−y² − (dxz + dyz)/2 − dz² is +0.01, with z along the axis of Vzz. These counts move charge from anions to cations, so they compare only between sites with like neighbours, and to about 0.03 electron. A positive imbalance makes Vzz more positive, but uneven p orbitals, which aren't counted, often outweigh it.", "At Y1 and Y2, a coarser mesh of k-points may change the gradient by up to a quarter, or by 0.04 × 10²¹ V/m² where it is small."]}, "run_times": {"this_property": ["r²SCAN single point with electric field gradients, 2 runs (6 atoms, spin-polarised): 34 s (1,568 k-points) and 58 s (3,380 k-points) on 16 vCPUs (AMD EPYC).", "r²SCAN single point (6 atoms, 726 k-points, spin-polarised): 56 s on 4 vCPUs (AMD EPYC).", "Together these used 28 vCPU-minutes."]}}